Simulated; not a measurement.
{"formula": "BaCo3(P2O7)2", "space_group": "P2_1/c", "property": "surface energy and band edges", "of": {"face": "(1 0 -1)", "termination": "half a plane of O, with Co at 0.15 Å, O at 0.59 Å, O at 0.84 Å, P at 1.12 Å, half a plane of O at 1.53 Å, O at 1.67 Å, P at 1.92 Å, O at 2.22 Å, O at 2.44 Å, BaCo at 2.54 Å, O at 2.63 Å, O at 2.85 Å, P at 3.16 Å, O at 3.40 Å and 2 O at 3.52 Å beneath it as cut"}, "method": {"name": "r²SCAN+U (U = 2.3 eV on Co) on a slab", "program": "dft"}, "notes": ["The cut isn't flat, but goes round some atoms.", "The cut breaks 13.1 Co–O (2.08 to 2.34 Å) and 5.2 Ba–O (2.77 to 2.81 Å) bonds per nm², for the two new faces together.", "In the slab, the orbitals that have a U started from the crystal's own filling. The free atoms were slightly shaken. The outer ions' other fillings weren't searched, and one may lie lower.", "The slab is bare and stoichiometric. A learned potential (PET-OMat) chose its cut and starting positions, from which r²SCAN+U relaxed it.", "The remaining notes are on the crystal's structure and ground state.", "In our tests on oxides, the gap in r²SCAN with a U missed measured ones by 0.5 eV on average, and was about as often too wide as too narrow.", "r²SCAN+U can choose the wrong magnetic order, or give one to a crystal that really has none."], "caution": "Some of these results are doubtful; see the notes after them.", "structure": {"cell": {"a": 7.598, "b": 7.847, "c": 9.68, "beta": 112.83}, "sites": [["Ba", "2a", 0, 0, 0], ["Co", "2b", 0.5, 0, 0], ["Co", "4e", 0.3158, 0.123, 0.4739], ["P", "4e", 0.1103, 0.0478, 0.6991], ["P", "4e", 0.3996, 0.703, 0.1964], ["O", "4e", 0.0897, 0.5076, 0.8105], ["O", "4e", 0.1265, 0.165, 0.5812], ["O", "4e", 0.1926, 0.6358, 0.1792], ["O", "4e", 0.2343, 0.1106, 0.8586], ["O", "4e", 0.361, 0.6268, 0.6176], ["O", "4e", 0.4784, 0.5765, 0.1149], ["O", "4e", 0.49, 0.2078, 0.134]], "relaxed_in": "r²SCAN+U (U = 2.3 eV on Co)", "starting_structure": "a measured one from the Crystallography Open Database", "slab": {"atoms": 88, "thickness_A": 14.0, "surface_cell": {"a": 7.85, "b": 9.71, "gamma": 90.0}}}, "values": {"surface_energy_J_per_m2": null, "ionisation_energy_eV": null, "electron_affinity_eV": null}, "ground_state": {"method": "r²SCAN+U", "program": "dft", "energy_above_hull_meV_per_atom": 0, "magnetic_order": "antiferromagnetic"}, "notes_on_the_results": {"notes": ["The slab, or the cell that it's set against, may not have kept the crystal's state of spins and orbitals. So its figures are unreliable, and none is given as a value."], "on_the_method": {"known_error": "None applies, since it gives no value."}}, "run_times": {"this_property": ["The learned potential PET-OMat, first guess at the structure, which DFT may not use (44 atoms): 12 s on 4 vCPUs (Intel Xeon).", "The learned potential PET-OMat, screening and relaxations of candidate slabs, 4 runs: from 3.1 min (at most 96 atoms, 1 face) to 14 min (at most 200 atoms, 7 faces) on 16 vCPUs, summing to 29 min.", "r²SCAN+U relaxation in a fixed cell, 6 runs (spin-polarised): from 2.6 min (44 atoms, 3×3×3 k-mesh, 6 steps) to 23 min (88 atoms, 9 k-points, cell with vacuum, 30 steps) on 16 vCPUs (AMD EPYC), summing to 50 min.", "r²SCAN+U single point, 6 runs (spin-polarised): from 20 s (44 atoms, 3×3×3 k-mesh) to 2.5 min (88 atoms, 9 k-points, cell with vacuum) on 16 vCPUs, summing to 8.0 min.", "r²SCAN+U single point with band energies, 2 runs (44 atoms, bands at 1 k-point, spin-polarised): 10 s (12 k-points) and 22 s (20 k-points) on 16 vCPUs.", "HSE06 single point with band energies (44 atoms, 12 k-points, bands at 2 k-points, spin-polarised): 2.8 min on 16 vCPUs (AMD EPYC).", "Together these used 24 vCPU-hours.", "These runs were for 3 cuts of its faces together."]}}